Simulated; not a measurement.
{"material": "AlN with Sc on 41.7% of the cation sites, as a (0001) film at 0% biaxial strain", "series": ["AlN with n Sc on cation sites, in a cell of 48 formula units, as a film at 0% strain: the number n changes", "AlN with 20 Sc on cation sites, in a cell of 48 formula units, as a film: the strain changes"], "method": "Plane-wave PAW DFT in our DFT code, with static nuclei, in a neutral periodic cell of 48 formula units, Al28Sc20N48. Structures were searched with the learned potential PET-MAD, which also proposed the steps, and relaxed on r²SCAN+rVV10's forces at the k-point (¼, ¼, ¼). Values in r²SCAN, PBEsol and LDA are each relaxed again in that functional, on its own lattice, and HSE06's are single points on the r²SCAN+rVV10 structures. Energies, gaps and charges are taken on four k-points that include Γ, after a search for lower electronic states, which also tries spin in the main method, and in the others if the gap is narrow. A gap is between the last filled and the first empty level there, a defect's included. The smooth cutoff is centred at 570 eV, or 510 eV in HSE06. The film is a bulk cell with no surfaces, whose plane is held at this strain from the same composition's stress-free wurtzite phase (positive is tensile). Its height is free. The cations are in one fixed quasi-random arrangement. Coordinations are Hoppe's effective ones, with their weighted bond lengths. The dopants' and vacancies' sites aren't searched again in the reversed state, so it can differ in energy. Uniform reversal is a climbing elastic band on which the columns of atoms along c are held in step. The atoms are otherwise free. A barrier is its top over the starting state. That top wasn't tested for a second unstable direction, so a lower way may lie beside it. The polarisation is half the charge that a reversal moves along c, by Berry phases. Those phases, and the images' and the reversed state's energies, are at (¼, ¼, ¼). The steepest slope is the field along c at which the band's own path would run downhill throughout. Nothing is relaxed in a field, so it only estimates the intrinsic coercive field. Real films switch by nuclei and moving walls, at lower fields. The free path holds no atoms, and its barrier depends on the cell's size. It was searched with PET-MAD, on which its way between the saddles rests. The other methods have only the saddle that is highest in the main one.", "known_errors": ["The checks against measurements give mean differences, for r²SCAN+rVV10 unless another method is named. Our marks were set beforehand. A value's is in brackets, and changes between compositions or stresses have to be within 50% of their size, with 80% going the right way.", "The polarisation, against the remanent one of AlScN, AlBN, AlYN, AlGdN, GaScN and ZnMgO films: 7% off on 15 values (mark 10%); the changes are 37% off; 6 of 6 go the right way. This met our marks.", "The steepest slope of a uniform reversal's energy against its polarisation, in stress-free cells, against alloy films' coercive fields: 4.0 times as large on 9 values (mark 50%). This missed our marks. In clamped AlScN it's 6 times. Films switch by nuclei and moving walls.", "That slope's relative changes, against those of coercive fields: the changes are 39% off; 12 of 14 go the right way. This met our marks.", "Barriers have no measured values. Other dopants weren't checked, nor the effects of vacancies.", "VASP's r²SCAN+rVV10 differs by 1% on 6 barriers (of 228 meV per formula unit on average).", "In undoped crystals, on 24 barriers (of 409 meV per formula unit on average), the differences from the RPA are 3% for r²SCAN+rVV10, 4% for r²SCAN, 8% for PBEsol, 4% for LDA and 2% for HSE06.", "The free path is searched twice, the second time harder, and the lower sound one is kept. ", "Our DFT code warns that the Berry phases' mesh is coarse, but 2×2×4 k-points changed 7 polarisations by 0.2% at most.", "Another quasi-random arrangement of the dopants changed 12 uniform barriers by 4% on average, and 19 meV per formula unit at most."], "starting_state": {"r²SCAN+rVV10": {"a_A": 3.308, "c_A": 4.977, "c_over_a": 1.504, "mean_u": 0.4005, "least_and_most_buckling_of_a_column_A": [0.32, 0.61], "volume_per_cation_site_A3": 23.58, "by_element": {"Al": {"coordination": 4.0, "bond_A": 1.912, "bader_charge_e": 2.49}, "Sc": {"coordination": 4.0, "bond_A": 2.076, "bader_charge_e": 1.88}, "N": {"coordination": 3.8, "bond_A": 1.963, "bader_charge_e": -2.24}}, "mean_stress_in_the_plane_GPa": 0.0}, "gap_eV": {"r²SCAN+rVV10": 3.56, "HSE06": 4.43}}, "uniform_reversal": {"by the layered hexagonal structure": {"motion": "Each buckled layer flattens, and buckles the other way.", "barrier_meV_per_formula_unit": {"r²SCAN+rVV10": 169.7, "r²SCAN": 187.9, "PBEsol": 122.0, "LDA": 100.6, "HSE06": 169.2}, "polarisation_uC_per_cm2": {"r²SCAN+rVV10": 102.4, "r²SCAN": 104.5, "PBEsol": 98.3, "LDA": 95.1}, "steepest_slope_as_a_field_there_and_back_MV_per_cm": {"r²SCAN+rVV10": [17.6, 17.8], "r²SCAN": [18.8, 19.0], "PBEsol": [13.6, 13.8], "LDA": [12.2, 12.4]}, "reversed_state's_energy_meV_per_formula_unit": {"r²SCAN+rVV10": -2.6, "r²SCAN": -2.5, "PBEsol": -2.2, "LDA": -2.4}, "r²SCAN+rVV10": {"anions'_mean_travel_against_the_cations_A": 0.988, "effective_charge_of_an_anion_over_that_travel_e": -3.05, "images": {"charge_switched_uC_per_cm2": [0.0, 7.5, 17.6, 30.2, 47.5, 72.1, 102.2, 132.0, 156.8, 174.3, 187.2, 197.4, 204.9], "energy_meV_per_formula_unit": [0.0, 7.6, 30.1, 62.7, 104.0, 148.3, 169.1, 148.7, 104.0, 62.1, 28.0, 5.0, -2.6], "largest_force_left_eV_per_A": 0.03}}, "top": {"r²SCAN+rVV10": {"a_A": 3.308, "c_A": 4.485, "c_over_a": 1.356, "mean_u": 0.4996, "least_and_most_buckling_of_a_column_A": [0.0, 0.01], "volume_per_cation_site_A3": 21.25, "by_element": {"Al": {"coordination": 3.7, "bond_A": 1.88, "bader_charge_e": 2.51}, "Sc": {"coordination": 4.4, "bond_A": 2.052, "bader_charge_e": 1.85}, "N": {"coordination": 3.8, "bond_A": 1.94, "bader_charge_e": -2.24}}, "mean_stress_in_the_plane_GPa": -23.0}, "gap_eV": {"r²SCAN+rVV10": 1.54, "HSE06": 2.29}}}}, "lowest_free_path_found": {"search": "PET-MAD relaxed 10 paths, towards 1 reversed state. The one that was kept, by its r²SCAN+rVV10 top, began as the route by the layered hexagonal structure, taken by single columns. It has 19 high summits in PET-MAD, of which r²SCAN+rVV10 refined 1.", "barrier_meV_per_formula_unit": {"r²SCAN+rVV10": 56.4, "r²SCAN": 55.3, "PBEsol": 51.8, "LDA": 49.5, "HSE06": 53.3}, "r²SCAN+rVV10": {"barrier_eV_per_cell": 2.71, "barrier_over_the_lowest_uniform_one": 0.33, "columns_at_the_top": {"under a fifth of the way": 9, "on their way": 1, "over four fifths of the way": 14}}, "top": {"r²SCAN+rVV10": {"a_A": 3.308, "c_A": 4.986, "c_over_a": 1.507, "mean_u": 0.5158, "least_and_most_buckling_of_a_column_A": [-0.62, 0.6], "volume_per_cation_site_A3": 23.62, "by_element": {"Al": {"coordination": 3.9, "bond_A": 1.9, "bader_charge_e": 2.49}, "Sc": {"coordination": 4.0, "bond_A": 2.076, "bader_charge_e": 1.88}, "N": {"coordination": 3.7, "bond_A": 1.954, "bader_charge_e": -2.24}}, "mean_stress_in_the_plane_GPa": -2.3}, "gap_eV": {"r²SCAN+rVV10": 3.13, "HSE06": 3.96}}}, "changes": {"from": "AlN with Sc on 41.7% of the cation sites, stress-free", "the barrier to uniform reversal by the layered hexagonal structure, in meV per formula unit": {"methods_agree_on_the_sign": "yes", "note": "In the other case the band may not take the lowest way."}, "the barrier on the lowest free path found, in meV per formula unit": {"r²SCAN+rVV10": 18.7, "PBEsol": 37.2, "LDA": 41.4, "HSE06": 16.2, "methods_agree_on_the_sign": "yes among these, but there is no value in r²SCAN", "note": "The other case's record lists a doubt on this. The two paths differ in kind, as only one has its rows in step at its top."}, "the polarisation that reverses by the layered hexagonal structure, in μC/cm²": {"r²SCAN+rVV10": -0.1, "r²SCAN": -0.2, "PBEsol": -0.2, "LDA": -0.3, "methods_agree_on_the_sign": "too close to tell"}}, "r²SCAN+rVV10_structure_at_the_top_by_the_layered_hexagonal_structure": {"cell_A": [[9.924, 0.0, 0.0], [0.0, 11.459, 0.0], [0.0, 0.0, 8.97]], "fractional_positions": {"Al": "0.9990 0.0095 0.9643; 0.1587 0.2442 0.9699; 0.9939 0.0039 0.4844; 0.1588 0.2479 0.4804; 0.9926 0.1686 0.7205; 0.1544 0.4134 0.7218; 0.9995 0.6734 0.2268; 0.1643 0.9232 0.2313; 0.9919 0.4997 0.4784; 0.9947 0.6666 0.7209; 0.1621 0.9233 0.7189; 0.3341 0.1664 0.2259; 0.4984 0.4108 0.2293; 0.5059 0.2477 0.4790; 0.5045 0.7463 0.9719; 0.5060 0.9188 0.2278; 0.5087 0.9169 0.7233; 0.8349 0.2513 0.9705; 0.6775 0.0005 0.4809; 0.8332 0.2509 0.4812; 0.6752 0.1632 0.7236; 0.8344 0.4153 0.7205; 0.6672 0.4994 0.9694; 0.8394 0.9132 0.2317; 0.6726 0.4980 0.4809; 0.8344 0.7501 0.4784; 0.6750 0.6675 0.7229; 0.8388 0.9165 0.7183", "Sc": "0.0001 0.1589 0.2281; 0.1599 0.4100 0.2280; 0.9938 0.4969 0.9693; 0.1613 0.7619 0.9737; 0.1545 0.7554 0.4760; 0.3364 0.9972 0.9757; 0.5038 0.2495 0.9761; 0.3378 0.0052 0.4747; 0.3288 0.1694 0.7250; 0.5090 0.4159 0.7217; 0.3309 0.4953 0.9739; 0.3323 0.6691 0.2250; 0.3301 0.4900 0.4765; 0.5098 0.7526 0.4794; 0.3316 0.6710 0.7259; 0.6759 0.9964 0.9710; 0.6676 0.1623 0.2318; 0.8281 0.4194 0.2292; 0.8317 0.7529 0.9708; 0.6688 0.6650 0.2257", "N": "0.9982 0.9881 0.2297; 0.1750 0.2377 0.2305; 0.9940 0.1662 0.4805; 0.1461 0.4092 0.4758; 0.9986 0.0055 0.7191; 0.1485 0.2534 0.7196; 0.9950 0.1694 0.9681; 0.1603 0.4012 0.9734; 0.9973 0.5161 0.2271; 0.1558 0.7614 0.2263; 0.9865 0.6596 0.4823; 0.1557 0.9306 0.4766; 0.9960 0.5009 0.7212; 0.1509 0.7605 0.7230; 0.9997 0.6665 0.9662; 0.1549 0.9337 0.9731; 0.3385 0.0006 0.2268; 0.4906 0.2506 0.2296; 0.3331 0.1829 0.4785; 0.5156 0.4093 0.4790; 0.3365 0.9880 0.7237; 0.5147 0.2404 0.7244; 0.3215 0.1717 0.9721; 0.5103 0.4211 0.9717; 0.3396 0.4914 0.2273; 0.5010 0.7615 0.2267; 0.3308 0.6667 0.4768; 0.5171 0.9263 0.4796; 0.3190 0.4911 0.7233; 0.5162 0.7534 0.7233; 0.3400 0.6731 0.9726; 0.5070 0.9034 0.9708; 0.6745 0.9858 0.2303; 0.8346 0.2505 0.2301; 0.6712 0.1646 0.4794; 0.8327 0.4137 0.4806; 0.6746 0.9997 0.7212; 0.8322 0.2515 0.7202; 0.6810 0.1687 0.9742; 0.8192 0.4097 0.9690; 0.6508 0.4934 0.2286; 0.8438 0.7555 0.2292; 0.6815 0.6589 0.4761; 0.8369 0.9146 0.4833; 0.6825 0.5076 0.7213; 0.8339 0.7528 0.7203; 0.6585 0.6584 0.9720; 0.8517 0.9224 0.9671"}}, "run_times": ["one route's r²SCAN+rVV10 relaxations and elastic bands in our DFT code, with starts and steps from PET-MAD (96 atoms): 601 s on 8 vCPUs (AMD EPYC).", "a search for paths with PET-MAD, and its r²SCAN+rVV10 saddles in our DFT code, 2 runs (96 atoms): 2,337 to 5,181 s each on 16 vCPUs (AMD EPYC).", "r²SCAN+rVV10 single points in our DFT code, with a search for lower electronic states and Bader charges (96 atoms): 261 s on 16 vCPUs (AMD EPYC).", "the phases, bands and saddle relaxed again in r²SCAN, in our DFT code, with steps from PET-MAD (96 atoms): 481 s on 8 vCPUs (AMD EPYC).", "r²SCAN single points in our DFT code, with a search for lower electronic states (96 atoms): 131 s on 16 vCPUs (AMD EPYC).", "the phases, bands and saddle relaxed again in PBEsol, in our DFT code, with steps from PET-MAD (96 atoms): 450 s on 8 vCPUs (AMD EPYC).", "PBEsol single points in our DFT code, with a search for lower electronic states (96 atoms): 45 s on 16 vCPUs (AMD EPYC).", "the phases, bands and saddle relaxed again in LDA, in our DFT code, with steps from PET-MAD (96 atoms): 537 s on 8 vCPUs (AMD EPYC).", "LDA single points in our DFT code, with a search for lower electronic states (96 atoms): 35 s on 16 vCPUs (AMD EPYC).", "HSE06 single points in our DFT code, with a search for lower electronic states (96 atoms): 35 s on one H200.", "r²SCAN+rVV10 single points in our DFT code, with a search for lower electronic states and Berry phases (96 atoms): 265 s on 16 vCPUs (AMD EPYC).", "r²SCAN single points in our DFT code, with a search for lower electronic states and Berry phases (96 atoms): 172 s on 16 vCPUs (AMD EPYC).", "PBEsol single points in our DFT code, with a search for lower electronic states and Berry phases (96 atoms): 62 s on 16 vCPUs (AMD EPYC).", "LDA single points in our DFT code, with a search for lower electronic states and Berry phases (96 atoms): 81 s on 16 vCPUs (AMD EPYC)."]}